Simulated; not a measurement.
{"formula": "NdPd2Si", "space_group": "Pnma", "property": "electric field gradients and quadrupole couplings", "method": {"name": "r²SCAN", "program": "our DFT code", "known_error": "In our tests on 74 crystals, 83 quadrupole couplings of various elements lay typically 10% from the measured ones, and within 25% four times in five, though small ones can be far off."}, "notes": ["The gradients are for atoms at rest. Vzz is the tensor's principal value of largest size. A coupling is the size of eQVzz/h, for the isotope's tabulated quadrupole moment Q (Stone, IAEA, INDC(NDS)-0833, 2021).", "The gradient at Pd is what is left of large parts that cancel. In our repeats of gradients over 0.3 × 10²¹ V/m² that passed our other checks, our DFT code's and VASP's sizes differed by over a quarter at 3 of 36 sites of Pd and 12 of 55 of Pt.", "In our tests on five metals of lanthanides with 4f in the core, each relaxed in both codes, our DFT code's and VASP's gradients at atoms other than the lanthanide and Pt differed by up to a quarter, and small ones and their asymmetries by more.", "Any hyperfine field from the 4f moments of Nd is left out.", "The remaining notes are on the crystal's structure and ground state.", "Nd is calculated as trivalent, with its 4f electrons held in the core, so their moment and levels are left out. Its PAW file is pslibrary's, regenerated with an added f projector that was set by agreement with VASP."], "caution": "Some of these results are doubtful; see the notes after them.", "values": {"sites": {"Nd": {"Vzz_1e21_V_per_m2": null}, "Pd": {"Vzz_1e21_V_per_m2": -7.55, "asymmetry": 0.84, "Vzz_axis": "towards a neighbouring Si", "isotope": "105Pd", "quadrupole_coupling_size_MHz": 121, "highest_NQR_line_MHz": 32.7}, "Si": {"Vzz_1e21_V_per_m2": 1.9, "asymmetry": 0.94}}}, "structure": {"cell": {"a": 7.555, "b": 6.904, "c": 5.676}, "sites": [["Nd", "4c", 0.0311, 0.25, 0.1459], ["Pd", "8d", 0.1736, 0.0524, 0.5928], ["Si", "4c", 0.3745, 0.25, 0.8513]], "relaxed_in": "r²SCAN", "starting_structure": "a calculated one from the Materials Project"}, "ground_state": {"method": "r²SCAN", "program": "our DFT code", "energy_above_hull_meV_per_atom": 0, "magnetic_order_without_4f_moments": "none"}, "notes_on_the_results": {"notes": ["In 10²¹ V/m², Vzz comes out as +9.49 (asymmetry 0.42) at Nd. That isn't given as a value, since the 4f electrons are frozen as a round shell, which leaves out their own gradient.", "By Löwdin's projections, Pd's d orbitals hold 9.29 electrons, and dxy + dx²−y² − (dxz + dyz)/2 − dz² is +0.09, with z along the axis of Vzz. These counts move charge from anions to cations, so they compare only between sites with like neighbours, and to about 0.03 electron. A positive imbalance makes Vzz more positive, but uneven p orbitals, which aren't counted, often outweigh it.", "At Si, a coarser mesh of k-points may change the gradient by up to a quarter, or by 0.04 × 10²¹ V/m² where it is small.", "Where the asymmetry is near 1, Vzz's sign and axis say little."]}, "run_times": {"this_property": ["Our DFT code, r²SCAN single point with electric field gradients, 2 runs (16 atoms): 18 s (300 k-points) and 23 s (672 k-points) on 16 vCPUs (AMD EPYC).", "Our DFT code, r²SCAN single point (16 atoms, 300 k-points): 22 s on 16 vCPUs (AMD EPYC).", "Together these used 17 vCPU-minutes."]}}